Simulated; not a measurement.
{"material": "amorphous As₃₉Te₃₄S₂₇", "family": "infrared chalcogenide glasses", "design": {"base": "As", "second": "S", "second_percent": 27, "third": "Te", "third_percent": 34, "fourth": null, "fourth_percent": 0}, "nominal_atomic_percent": {"As": 39.0, "S": 27.0, "Te": 34.0}, "method": "One cell of this glass, which learned potentials quenched from the melt and DFT then relaxed. One cell's values scatter about the glass's. The melts were cooled under a load, which was chosen to bring six trial glasses near their measured densities. So fast a quench leaves more disorder than a real glass has, and the composition may really crystallise or unmix. VASP then calculated the cells in r²SCAN+rVV10 at one k-point, without spin. A cell counts as relaxed if no force is over 0.15 eV/Å. A learned potential proposes how the ions follow a strain or a field, and directions in which it slides are pinned. That can leave one cell's modulus a fifth too high. The moduli are Voigt's averages, an upper bound. Neighbours are counted within 0.4 Å of the sum of their covalent radii but not across four-membered rings, and their means are over the atoms. The mean bond length averages each kind of bond's median. The formation energy is from the elements' crystals and molecules, whose runs had their own cutoff and k-meshes, with no correction. The electrons' responses are plain r²SCAN's. The spectrum is of independent electrons on a finer mesh, with the empty bands raised by HSE06's shift. Tauc's line is fitted where α is 100,000 to 400,000 per cm. The index is at 1550 nm, from that spectrum alone. The index leaves out the defects' absorption, below the Tauc gap or under 0.25 eV in r²SCAN. A nearly gapless cell's index can be a fifth from the others'.", "check_against_measurements": {"summary": "Against measurements on chalcogenide films and glasses, this method's mean error, and its root-mean-square error in a change, were: density 3% low and 4% (32 cases, and 1 with no value); Young's modulus 14% low and 20% (32 cases); index 7% high and 11% (18 cases); dielectric constant κ 4% high and 24% (8 cases, and 2 with no value); Tauc gap 22% low and 29% (27 cases). Over amorphous materials of all sorts, they were 1% high and 2% for 50 bond lengths, and 1% high and 13% for 53 coordination numbers. Between like materials the Tauc gap did no better than predicting no change. There were too few cases to judge dielectric constant κ. No formation energy or thermal conductivity was compared.", "properties": {"density": {"bar": "met", "least_change_taken_as_resolved": "10%"}, "Young's modulus": {"bar": "missed, with an error in a change of 20%, against a bar of 13% and 44% for predicting no change", "least_change_taken_as_resolved": "22%"}, "refractive index": {"bar": "missed, with an error in a change of 11%, against a bar of 3.5% and 22% for predicting no change", "least_change_taken_as_resolved": "13%"}, "mean bond length": {"bar": "missed, with an error in a change of 2.7% among films, against a bar of 2% and 22% for predicting no change", "least_change_taken_as_resolved": "4%"}, "mean coordination number": {"bar": "missed, with an error in a change of 13% (15% among films), against a bar of 10% and 69% for predicting no change", "least_change_taken_as_resolved": "17%"}}, "failed": {"Tauc gap, between like materials": "an error in a change of 29%, against a bar of 9% and 24% for predicting no change"}}, "atoms_in_the_cell": {"As": 38, "S": 26, "Te": 33}, "density_g_per_cm3": 4.475, "youngs_modulus_gpa": 17.653, "mean_coordination": 2.392, "mean_bond_length_angstrom": 2.485, "formation_energy_ev_per_atom": 0.033, "bulk_modulus_gpa": 13.286, "shear_modulus_gpa": 6.904, "failures": [], "structure_from_the_learned_potential": {"cubic_cell_side_angstrom": 14.148, "positions_angstrom": {"As": [[13.756, 7.263, 0.85], [11.572, 10.551, 0.313], [1.162, 4.436, 4.534], [11.865, 5.089, 5.67], [4.46, 6.548, 11.222], [2.211, 2.236, 3.793], [13.894, 12.048, 9.481], [2.094, 0.239, 11.193], [4.981, 12.147, 13.128], [8.849, 0.645, 11.493], [7.12, 3.204, 5.721], [5.722, 2.009, 1.562], [3.298, 3.012, 10.926], [5.44, 8.803, 8.112], [0.359, 12.646, 6.076], [3.648, 9.546, 5.086], [11.468, 8.391, 3.377], [13.701, 8.606, 10.843], [12.917, 13.263, 12.377], [5.849, 12.399, 9.853], [7.711, 5.701, 12.351], [10.095, 2.777, 0.012], [6.994, 1.447, 3.847], [10.188, 7.586, 13.59], [12.821, 13.85, 3.105], [2.709, 10.014, 10.228], [7.76, 8.014, 13.275], [9.603, 4.017, 3.134], [9.632, 10.722, 4.79], [4.301, 5.538, 13.568], [12.127, 6.948, 8.339], [9.054, 3.212, 8.75], [1.758, 0.759, 7.463], [3.021, 8.291, 8.358], [13.989, 3.182, 1.152], [1.249, 11.018, 2.757], [8.233, 8.662, 5.089], [1.261, 3.607, 12.288]], "S": [[13.349, 3.488, 5.058], [1.707, 8.506, 11.571], [12.445, 1.672, 1.968], [8.859, 2.848, 12.295], [9.168, 2.713, 6.509], [11.826, 4.753, 7.948], [13.813, 6.573, 9.814], [5.248, 13.748, 11.534], [10.121, 9.495, 1.691], [13.541, 9.542, 0.822], [6.528, 5.999, 10.445], [2.773, 13.698, 9.094], [10.852, 9.506, 12.599], [5.458, 10.17, 6.334], [12.201, 6.513, 2.327], [2.119, 9.569, 6.747], [13.909, 0.405, 5.008], [12.025, 11.942, 10.756], [2.056, 5.394, 13.427], [1.338, 2.058, 13.959], [12.772, 12.739, 7.604], [3.232, 5.115, 10.061], [13.936, 9.762, 8.907], [9.713, 7.213, 4.082], [7.594, 4.618, 4.03], [8.867, 4.494, 1.051]], "Te": [[8.916, 12.17, 6.824], [10.363, 1.013, 9.368], [8.052, 11.772, 2.929], [6.424, 0.211, 8.059], [7.642, 11.763, 13.392], [9.459, 1.326, 3.153], [13.371, 10.904, 4.478], [13.293, 7.279, 5.932], [3.742, 1.51, 5.848], [4.379, 6.497, 4.939], [4.968, 9.834, 11.588], [6.519, 2.602, 9.35], [6.524, 13.187, 4.751], [5.12, 3.198, 12.817], [5.985, 6.375, 7.121], [3.137, 12.103, 4.204], [0.567, 13.218, 1.449], [4.491, 13.977, 1.355], [2.386, 4.875, 6.846], [5.307, 9.671, 1.834], [1.736, 7.46, 2.452], [8.279, 11.666, 10.705], [3.128, 8.83, 0.378], [10.068, 6.226, 11.296], [1.738, 12.151, 12.41], [10.751, 10.267, 7.791], [8.885, 8.178, 7.586], [6.937, 7.466, 1.543], [0.857, 3.077, 8.382], [12.295, 4.162, 13.438], [10.51, 13.903, 13.334], [4.073, 3.722, 2.707], [13.693, 1.016, 10.699]]}}, "structure_relaxed_by_dft": {"cubic_cell_side_angstrom": 14.307, "positions_angstrom": {"As": [[13.882, 7.488, 0.893], [11.656, 10.747, 0.315], [0.986, 4.463, 4.749], [11.882, 5.232, 5.72], [4.555, 6.481, 11.274], [2.131, 2.261, 4.077], [14.028, 12.091, 9.333], [2.095, 0.218, 11.552], [5.043, 12.033, 13.209], [8.989, 0.599, 11.55], [7.254, 3.25, 5.777], [5.695, 2.209, 2.112], [3.18, 2.963, 11.274], [5.531, 8.843, 8.279], [0.658, 12.918, 5.961], [3.73, 9.647, 5.291], [11.597, 8.663, 3.397], [13.887, 8.672, 10.933], [12.94, 13.127, 12.271], [6.056, 12.442, 9.958], [7.871, 5.703, 12.481], [10.169, 2.822, 14.18], [7.143, 1.385, 4.027], [10.297, 7.739, 13.706], [13.046, 14.028, 3.127], [2.713, 10.149, 10.383], [7.838, 8.028, 13.407], [9.667, 3.996, 3.009], [9.776, 10.782, 4.947], [4.446, 5.622, 13.678], [12.413, 7.092, 8.423], [9.14, 3.159, 8.836], [1.569, 0.695, 7.833], [3.092, 8.397, 8.562], [13.928, 3.304, 1.308], [1.498, 11.479, 2.164], [8.351, 8.714, 5.13], [1.246, 3.844, 12.599]], "S": [[13.283, 3.545, 5.11], [1.697, 8.674, 11.768], [12.454, 1.657, 1.971], [9.031, 2.887, 12.258], [9.269, 2.684, 6.559], [11.869, 4.952, 8.005], [14.135, 6.67, 9.848], [5.336, 13.688, 11.666], [10.221, 9.653, 1.686], [13.632, 9.761, 0.912], [6.676, 6.028, 10.546], [2.836, 13.986, 9.43], [10.981, 9.69, 12.74], [5.546, 10.227, 6.505], [12.37, 6.747, 2.406], [2.206, 9.695, 6.906], [14.164, 0.508, 5.007], [12.036, 12.107, 10.42], [2.196, 5.636, 13.606], [1.297, 2.363, 0.01], [13.115, 12.549, 7.296], [3.418, 4.937, 10.158], [14.21, 9.801, 8.984], [9.878, 7.379, 4.066], [7.724, 4.64, 4.057], [8.774, 4.38, 0.962]], "Te": [[9.085, 12.168, 7.031], [10.425, 0.913, 9.377], [8.147, 11.867, 3.042], [6.364, 0.168, 8.24], [7.703, 11.571, 13.537], [9.547, 1.314, 3.093], [14.109, 11.133, 4.17], [13.426, 7.359, 5.946], [3.506, 1.462, 6.198], [4.187, 7.034, 4.937], [4.997, 9.835, 11.72], [6.612, 2.604, 9.434], [6.753, 13.273, 4.958], [5.039, 3.148, 13.086], [5.874, 6.511, 7.108], [3.682, 12.562, 3.307], [0.392, 13.611, 1.131], [4.37, 0.117, 1.318], [2.049, 4.839, 7.141], [5.472, 9.698, 1.872], [1.711, 7.611, 2.486], [8.479, 11.819, 10.889], [3.278, 8.828, 0.442], [10.209, 6.314, 11.456], [1.797, 12.214, 12.693], [10.87, 10.112, 7.789], [8.957, 8.099, 7.605], [7.093, 7.453, 1.521], [0.571, 3.065, 8.57], [12.337, 4.339, 13.707], [10.719, 14.061, 13.35], [4.13, 3.866, 3.358], [13.872, 0.962, 11.091]]}}, "run_times": ["melt and quench on a learned NEP in LAMMPS, and an anneal on PET-MAD-S 1.6, 6 runs (97 to 103 atoms): 1,058 to 1,475 s each on 4 vCPUs (AMD EPYC).", "r²SCAN+rVV10 relaxation in VASP, 6 runs (97 to 103 atoms): 877 to 2,778 s each on 16 vCPUs (AMD EPYC).", "r²SCAN response to a field in VASP, 2 runs (97 atoms): 3,555 to 9,078 s each on 16 vCPUs (AMD EPYC).", "r²SCAN+rVV10 force constants in VASP (97 atoms): 652 s on 16 vCPUs (AMD EPYC).", "r²SCAN+rVV10 elastic constants in VASP, 6 runs (97 to 103 atoms): 697 to 2,012 s each on 16 vCPUs (AMD EPYC, Intel Xeon).", "HSE06 levels in VASP, 4 runs (97 to 103 atoms): 262 to 375 s each on 16 vCPUs (AMD EPYC, Intel Xeon).", "r²SCAN optical spectrum in VASP, 4 runs (97 to 103 atoms): 617 to 1,467 s each on 16 vCPUs (AMD EPYC).", "r²SCAN response to a field in VASP, with no result, 2 runs: 89 to 8,103 s each on 16 vCPUs (AMD EPYC, Intel Xeon)."]}